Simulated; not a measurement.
{"what": "The passage of one Pt atom through monolayer 1H-MoSe₂ with O in place of one Se of the upper face.", "series": ["Metals through monolayer 1H-MoSe₂ with O in place of one Se of the upper face (the metal changes)", "Pt through openings in monolayer 1H-MoSe₂ (the opening changes)", "Pt through sheets with O in place of one chalcogen of the upper face (the sheet changes)"], "method": "Plane-wave PAW DFT in our DFT code, with a smooth cutoff about 570 eV, Gaussian smearing of 0.01 eV, a dipole correction and a search for lower electronic states at each minimum and top. Structures, and every value that names no other method, are from r²SCAN+rVV10 on Γ alone, at its own lattice constant. The values of HSE06+rVV10, rev-vdW-DF2, RPBE are single points at those structures, and not their own minima or saddles. HSE06's rVV10 has our DFT code's own fitted damping. RPBE has no dispersion. Each value under energies includes the change that r²SCAN+rVV10 gave on a Γ-centred 3×3 k-mesh. The periodic cell is neutral, with one guest, and the sheet free-standing, with no substrate, metal film or field. Energies are static, with no zero-point or thermal terms, and with collinear spin and no spin–orbit coupling.", "search": "The learned potential PET-MAD-S 1.6 proposed the structures: it dropped the atom on up to ten spots of each face (or of one, where they're alike) and put it at 16 random places in the sheet, all within 2.5 Å of the defect's middle, and relaxed 14 ways through, of which 3 had their minima relaxed in DFT. The minima and tops given here were then relaxed in r²SCAN+rVV10, with every atom free and the cell fixed, the tops by a climbing elastic band. The atom was also dropped into the widest channel in r²SCAN+rVV10 itself. The path is the lowest over all those hops, which may be joined through copies by symmetry. Hops that looked far lower than the highest weren't climbed. No path was tried on which the atom stays behind in place of one of the sheet's, so a lower route may exist.", "lab_check": "The barriers are unchecked, as we found no measured one for a metal's passage through a known opening. Against related measurements, mostly on supported sheets or bulk crystals, r²SCAN+rVV10 missed two of our marks. Taking a top under the free atom's energy plus 0.3 eV as passable, it gave 4 of 5 reported outcomes (3 of them inferred with DFT's help), but not the only one that was blocked, Au at bilayer silica. For K on graphene it gave a binding 46% (0.46 eV) stronger, and a height just over 7% lower, than those on graphite, against marks of 25% and 7%. It met our marks on 6 bond lengths in graphene's holes (1.2% off on average; 4 are EXAFS fits of N-doped carbon powders) and on adatoms' sites and magnetism (5 of 6 right, but not Co's site).", "known_errors": "The search can miss a lower path or minimum. A second one, with other random starts and twice the effort, moved 5 of 58 random cases' barriers by over 0.1 eV: one down by 0.4 eV (53%), and four up by 8 to 14%. Another learned potential led DFT to a barrier over 0.1 eV lower in 2 of 27 (by 4 to 5%), and to such a deeper minimum in 1 of 28 (by 7% of its binding). Cells about twice as large moved 10 barriers by 0.05 eV on average (1.5% of their mean, but 45% of the smallest), and their binding energies by up to 7%, though the cases that depend most on the k-mesh weren't among them. In 4 cases VASP, on the same structures, differed by up to 0.02 eV in the barrier (at most 8%) and up to 0.13 eV in the binding energy (29% of that one).", "definitions": "A minimum counts if the guest has pulled none of the sheet's atoms from its place and lies within 3.3 Å of the defect's axis, or else only where no other was found. A landing is the lowest such one that an atom dropped from that side relaxed into, which can lie within the sheet, or at which the proposed paths stopped at over 2.2 Å from the middle on that side, if the way from there has the same top. A barrier is the path's top over that landing, so it leaves out the energy to get away again afterwards. The binding energy is the free atom's and the empty sheet's, less that of the deepest minimum that counts, which needn't lie on the path. A height is over the sheet's middle plane, as that lies about the atom. The solid metal is fcc Pt.", "empty_sheet": {"cell": "Mo27Se53O1", "unstrained_lattice_constant_A": 3.304, "faces_are_alike": false, "widest_straight_channel_radius_to_the_nuclei_A": 1.83, "cell_moment_muB": {"r²SCAN+rVV10": 0.0, "HSE06+rVV10": 0.0, "rev-vdW-DF2": 0.0, "RPBE": 0.0}, "highest_filled_and_lowest_empty_level_from_the_upper_vacuum_eV": {"r²SCAN+rVV10": [-5.63, -4.09], "HSE06+rVV10": [-5.86, -3.95]}, "about": "This is the lowest form that was found from starts near the plain cut. One whose atoms have hopped to other sites could be lower.", "largest_move_as_the_opening_relaxed_A": 0.25}, "free_atom_moment_muB": {"r²SCAN+rVV10": 2.0, "HSE06+rVV10": 2.0, "rev-vdW-DF2": 2.0, "RPBE": 2.0}, "energies": {"barrier_from_above_eV": {"r²SCAN+rVV10": 1.98, "HSE06+rVV10": 1.67, "rev-vdW-DF2": 2.07, "RPBE": 2.4}, "barrier_from_below_eV": {"r²SCAN+rVV10": 2.27, "HSE06+rVV10": 1.95, "rev-vdW-DF2": 2.34, "RPBE": 2.69}, "binding_energy_eV": {"r²SCAN+rVV10": 3.0, "HSE06+rVV10": 2.83, "rev-vdW-DF2": 2.97, "RPBE": 2.08}, "top_over_the_free_atom_eV": {"r²SCAN+rVV10": -0.73, "HSE06+rVV10": -0.87, "rev-vdW-DF2": -0.63, "RPBE": 0.61}, "deepest_minimum_over_the_solid_metal_eV": {"r²SCAN+rVV10": 3.11}, "top_over_the_solid_metal_eV": {"r²SCAN+rVV10": 5.38}, "deepest_minimum_over_an_adatom_on_the_perfect_sheet_eV": {"r²SCAN+rVV10": -0.02, "HSE06+rVV10": 0.01, "rev-vdW-DF2": -0.02, "RPBE": -0.04}, "top_over_an_adatom_on_the_perfect_sheet_eV": {"r²SCAN+rVV10": 2.25, "HSE06+rVV10": 1.96, "rev-vdW-DF2": 2.31, "RPBE": 2.65}}, "agreement": {"barrier_from_above": "The 4 functionals span 0.73 eV (37% of r²SCAN+rVV10's value), and agree on the sign.", "binding_energy": "The 4 functionals span 0.92 eV (31% of r²SCAN+rVV10's value), and agree on the sign.", "top_over_the_free_atom": "The 4 functionals span 1.48 eV (203% of r²SCAN+rVV10's value), and differ in sign."}, "rates": {"about": "log₁₀ of the passages a second of an atom at the upper landing, by Arrhenius's law with an assumed, and not calculated, attempt frequency of 10¹³ per second. It leaves out getting away on the far side, and the atom's leaving by easier ways.", "at_100_C": {"r²SCAN+rVV10": -13.7, "HSE06+rVV10": -9.6, "rev-vdW-DF2": -15.0, "RPBE": -19.4, "spread_in_decades": 9.9}, "at_400_C": {"r²SCAN+rVV10": -1.8, "HSE06+rVV10": 0.5, "rev-vdW-DF2": -2.5, "RPBE": -5.0, "spread_in_decades": 5.5}}, "landing_from_above": {"height_A": 2.76, "nearest_neighbours_A": {"Se": [2.32, 2.32], "Mo": [2.74]}, "guest_hirshfeld_moment_muB": 0.0, "guest_bader_charge_e": -0.12, "largest_move_of_a_sheet_atom_A": 0.33, "cell_moment_muB": {"r²SCAN+rVV10": 0.0, "HSE06+rVV10": 0.0, "rev-vdW-DF2": 0.0, "RPBE": 0.0}, "highest_filled_and_lowest_empty_level_from_the_upper_vacuum_eV": {"r²SCAN+rVV10": [-5.37, -3.98], "HSE06+rVV10": [-5.66, -3.85]}}, "landing_from_below": {"height_A": -2.8, "nearest_neighbours_A": {"Se": [2.38, 2.39, 2.39], "Mo": [2.76]}, "guest_hirshfeld_moment_muB": 0.0, "guest_bader_charge_e": -0.13, "largest_move_of_a_sheet_atom_A": 0.26, "cell_moment_muB": {"r²SCAN+rVV10": 0.0, "HSE06+rVV10": 0.0, "rev-vdW-DF2": 0.0, "RPBE": 0.0}, "highest_filled_and_lowest_empty_level_from_the_upper_vacuum_eV": {"r²SCAN+rVV10": [-5.54, -4.09], "HSE06+rVV10": [-5.81, -3.95]}}, "top_of_the_path": {"height_A": -0.52, "nearest_neighbours_A": {"Se": [2.38, 2.42, 2.49], "Mo": [2.49, 2.74, 2.98]}, "guest_hirshfeld_moment_muB": 0.01, "guest_bader_charge_e": -0.36, "sheet_bonds_opened": ["Mo–Se from 2.54 to 3.81 Å", "Mo–Se from 2.52 to 4.71 Å"], "sheet_bonds_made": ["Mo–Se from 4.05 to 2.67 Å", "Mo–Se from 4.08 to 2.65 Å"], "largest_move_of_a_sheet_atom_A": 1.5, "cell_moment_muB": {"r²SCAN+rVV10": 0.0, "HSE06+rVV10": 0.0, "rev-vdW-DF2": 0.0, "RPBE": 0.0}, "highest_filled_and_lowest_empty_level_from_the_upper_vacuum_eV": {"r²SCAN+rVV10": [-4.9, -4.55], "HSE06+rVV10": [-5.24, -4.42]}, "energy_of_bending_the_sheet_alone_eV": 5.55}, "path": {"about": "From above to below, in r²SCAN+rVV10, without the finer mesh. Energies count from the landing from above, and the images' include the smearing's entropy.", "steps": [{"minimum_eV": 0.0, "height_A": 2.76, "nearest_neighbours_A": {"Se": [2.32, 2.32], "Mo": [2.74]}}, {"hop": "climbed", "top_eV": 0.58, "images_height_A": [2.76, 2.4, 1.9, 1.55, 1.22], "images_eV": [0.0, 0.36, 0.58, 0.45, 0.29], "images_cell_moment_muB": [0, 0, 0, 0, 0]}, {"minimum_eV": 0.29, "height_A": 1.22, "nearest_neighbours_A": {"Mo": [2.3, 2.69, 2.7], "Se": [2.36, 2.36, 2.66]}}, {"hop": "climbed", "top_eV": 1.87, "images_height_A": [1.22, 1.3, 1.13, 0.64, 0.39, 0.04], "images_eV": [0.29, 0.95, 1.87, 1.64, 1.51, 1.47], "images_cell_moment_muB": [0.0, 0.0, 0.0, 0.0, 0.0, 0.0]}, {"minimum_eV": 1.47, "height_A": 0.04, "nearest_neighbours_A": {"Se": [2.39, 2.39, 2.49, 2.53], "Mo": [2.44, 2.68, 2.72]}}, {"hop": "climbed", "top_eV": 1.93, "images_height_A": [0.04, -0.18, -0.52, -0.65, -0.95, -1.42], "images_eV": [1.47, 1.73, 1.93, 1.75, 1.32, 1.19], "images_cell_moment_muB": [0.0, 0.0, 0.0, 0.0, 0.0, 0.0]}, {"minimum_eV": 1.19, "height_A": -1.42, "nearest_neighbours_A": {"Se": [2.3, 2.44, 2.45], "Mo": [2.38, 3.1]}}, {"hop": "climbed", "top_eV": 1.2, "images_height_A": [-1.42, -1.65, -2.61, -2.36, -2.02, -2.12], "images_eV": [1.19, 1.2, 0.01, 0.45, 0.55, 0.31], "images_cell_moment_muB": [0, 0, 0, 0, 0, 0], "its_dips_relaxed": [{"minimum_eV": -0.29, "height_A": -2.8, "nearest_neighbours_A": {"Se": [2.38, 2.39, 2.39], "Mo": [2.76]}}]}, {"minimum_eV": 0.31, "height_A": -2.12, "nearest_neighbours_A": {"Se": [2.27, 2.41, 2.41], "Mo": [2.76, 2.76]}}, {"hop": "climbed", "top_eV": 0.42, "images_height_A": [-2.12, -2.23, -2.65, -3.07, -3.24, -3.34, -3.21, -2.93, -2.8], "images_eV": [0.31, 0.36, 0.42, 0.34, 0.36, 0.32, 0.25, -0.08, -0.29], "images_cell_moment_muB": [0, 0, 0, 0, 0, 0, 0, 0, 0]}, {"minimum_eV": -0.29, "height_A": -2.8, "nearest_neighbours_A": {"Se": [2.38, 2.39, 2.39], "Mo": [2.76]}}], "crosses_this_far_from_the_axis_A": 3.0, "higher_paths_tops_eV": [1.97, 2.31]}, "structures": {"about": "Cartesian positions in Å, from r²SCAN+rVV10, of the guest and of 24 of the sheet's atoms about its way.", "cell": [[14.866, 8.583, 0.0], [-14.866, 8.583, 0.0], [0.0, 0.0, 17.0]], "empty": ["Mo 1.55 0.89 -0.09", "Se 3.20 0.01 1.62", "Se 3.30 0.01 -1.68", "Se -4.94 2.85 1.67", "Se -4.96 2.86 -1.65", "Mo -1.55 0.89 -0.10", "O 0.00 0.00 0.93", "Se 0.00 0.00 -1.90", "Mo -3.29 3.79 0.00", "Se -1.61 2.77 1.62", "Se -1.66 2.85 -1.68", "Mo 0.00 3.79 -0.03", "Se 1.61 2.77 1.62", "Se 1.66 2.85 -1.68", "Se 0.00 5.68 1.66", "Mo -3.28 -1.90 -0.03", "Se -1.59 -2.78 1.62", "Se -1.64 -2.86 -1.68", "Mo 0.00 -1.78 -0.10", "Se 1.59 -2.78 1.62", "Se 1.64 -2.86 -1.68", "Mo -4.93 0.96 0.00", "Se -3.20 0.01 1.62", "Se -3.30 0.01 -1.68"], "landing_from_above": ["Pt -1.66 0.96 2.80", "Mo 1.58 0.89 -0.09", "Se 3.23 0.00 1.61", "Se 3.29 0.01 -1.71", "Se -4.96 2.86 1.72", "Se -4.94 2.85 -1.60", "Mo -1.53 0.88 0.06", "O 0.09 -0.05 0.95", "Se -0.05 0.03 -1.84", "Mo -3.31 3.81 0.06", "Se -1.58 3.05 1.79", "Se -1.66 2.81 -1.56", "Mo 0.03 3.82 0.01", "Se 1.64 2.76 1.63", "Se 1.65 2.85 -1.68", "Se 0.03 5.74 1.66", "Mo -3.29 -1.94 0.01", "Se -1.58 -2.80 1.63", "Se -1.64 -2.85 -1.68", "Mo 0.02 -1.81 -0.09", "Se 1.62 -2.80 1.61", "Se 1.64 -2.86 -1.71", "Mo -4.96 0.96 0.06", "Se -3.43 -0.16 1.79", "Se -3.26 0.03 -1.56"], "landing_from_below": ["Pt -1.69 0.98 -3.00", "Mo 1.56 0.90 -0.13", "Se 3.19 0.02 1.62", "Se 3.34 0.01 -1.68", "Se -4.93 2.85 1.66", "Se -4.98 2.88 -1.66", "Mo -1.54 0.89 -0.24", "O -0.03 0.02 0.83", "Se 0.19 -0.11 -2.04", "Mo -3.32 3.81 -0.02", "Se -1.60 2.72 1.51", "Se -1.66 3.05 -1.80", "Mo 0.03 3.81 -0.06", "Se 1.60 2.76 1.60", "Se 1.68 2.86 -1.71", "Se 0.00 5.67 1.66", "Mo -3.29 -1.93 -0.06", "Se -1.59 -2.77 1.60", "Se -1.63 -2.89 -1.71", "Mo 0.00 -1.80 -0.13", "Se 1.58 -2.77 1.62", "Se 1.66 -2.90 -1.68", "Mo -4.96 0.97 -0.02", "Se -3.16 0.02 1.51", "Se -3.47 -0.09 -1.80"], "top_of_the_path": ["Pt -2.03 1.73 -0.69", "Mo 1.60 0.80 -0.08", "Se 3.25 -0.03 1.63", "Se 3.35 -0.05 -1.67", "Se -4.86 2.94 1.55", "Se -5.00 2.91 -1.71", "Mo -1.52 -0.61 0.02", "O 0.23 -0.29 1.01", "Se 0.14 -0.23 -1.88", "Mo -3.32 4.10 -0.20", "Se -1.71 2.95 1.37", "Se -1.70 3.54 -2.20", "Mo -0.08 3.93 -0.23", "Se 1.45 2.77 1.51", "Se 1.61 2.78 -1.73", "Se -0.04 5.73 1.57", "Mo -3.61 -2.04 0.10", "Se -1.56 -2.71 1.66", "Se -1.62 -2.76 -1.52", "Mo 0.45 -2.08 -0.06", "Se 1.85 -2.92 1.77", "Se 1.90 -3.04 -1.76", "Mo -4.99 0.95 -0.01", "Se -3.36 -0.08 1.72", "Se -3.40 -0.07 -1.73"]}, "run_times": ["relaxation with r²SCAN+rVV10 in our DFT code (3 atoms): 7 s on 8 vCPUs (AMD EPYC).", "starting structures, relaxed by the learned potential PET-MAD-S 1.6 (81 atoms): 52 s on 4 vCPUs (AMD EPYC).", "r²SCAN+rVV10 relaxations in our DFT code, with searches for lower electronic states, 24 runs (81 to 82 atoms): 172 to 1,366 s each on 16 vCPUs (AMD EPYC, Intel Xeon, Intel Xeon 6975P-C).", "a search for resting places and paths, by the learned potential PET-MAD-S 1.6 (82 atoms): 1,726 s on 8 vCPUs (AMD EPYC).", "r²SCAN+rVV10 climbing elastic band in our DFT code, with a search for lower electronic states at its top, 14 runs (82 atoms): 484 to 10,820 s each on 16 vCPUs (AMD EPYC, Intel Xeon).", "single points in our DFT code, with searches for lower electronic states, by r²SCAN+rVV10, rev-vdW-DF2, RPBE, 5 runs (1 to 82 atoms): 229 to 4,954 s each on 16 vCPUs (AMD EPYC, Intel Xeon, Intel Xeon 6975P-C).", "HSE06+rVV10 single point in our DFT code, started from r²SCAN+rVV10's, with searches for lower electronic states, 3 runs (82 atoms): 2,747 to 6,043 s each on 16 vCPUs (Intel Xeon, Intel Xeon Platinum 8375C).", "single points in our DFT code, with searches for lower electronic states, by r²SCAN+rVV10 (81 atoms): 758 s on 16 vCPUs (Intel Xeon).", "HSE06+rVV10 single point in our DFT code, started from r²SCAN+rVV10's, with searches for lower electronic states, 2 runs (1 to 81 atoms): 45 to 57 s each on one H200.", "r²SCAN+rVV10 relaxation of the solid metal in our DFT code (1 atoms): 10 s on 8 vCPUs (AMD EPYC)."]}